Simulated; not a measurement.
{"material": "amorphous Si₅₅K₂₃Mg₂₂ oxide", "nominal_atomic_percent": {"K": 9.45, "Mg": 9.03, "O": 58.93, "Si": 22.59}, "how_its_cells_were_made": "The learned potential PET-MAD-S 1.6 cooled 6 melts of about 101 atoms (starting temperature 3800 to 4300 K) at 84 to 94 K/ps, with its pressure corrected to DFT's, to 45% of their starting temperature, and then to 300 K in a few ps. VASP, in r²SCAN+rVV10 without spin, then relaxed each glass's atoms and volume at 0 K. Springs kept the hot anions from pairing. So fast a quench leaves more disorder than a real glass has, and the composition may really crystallise or unmix.", "cell": "Number 6 of 6. One cell's values scatter about the glass's.", "atoms_in_the_cell": {"K": 10, "Mg": 9, "O": 60, "Si": 23}, "structure": {"method": "A learned potential's quench, last relaxed in r²SCAN+rVV10 by our DFT code.", "cubic_cell_side_angstrom": 11.477, "positions_angstrom": {"K": [[0.09, 4.65, 1.86], [2.54, 8.34, 7.66], [7.57, 8.08, 6.16], [3.93, 1.37, 11.0], [0.42, 0.72, 2.0], [7.01, 2.28, 5.85], [2.75, 2.14, 4.23], [10.02, 0.42, 7.9], [5.14, 10.44, 5.36], [0.75, 8.95, 0.02]], "Mg": [[5.77, 5.06, 3.75], [5.59, 7.29, 9.56], [9.82, 6.09, 4.54], [11.38, 3.96, 5.66], [10.83, 8.79, 5.98], [6.23, 5.5, 0.68], [7.45, 10.06, 2.9], [1.88, 9.33, 3.83], [6.8, 8.8, 0.15]], "O": [[3.11, 10.55, 0.32], [6.47, 0.22, 10.5], [3.04, 1.93, 8.25], [8.83, 1.02, 11.18], [1.81, 2.51, 0.07], [8.57, 2.52, 3.02], [9.52, 8.4, 1.67], [7.37, 11.27, 4.43], [11.29, 2.71, 3.78], [0.65, 2.48, 8.99], [6.39, 5.49, 5.48], [5.03, 0.42, 8.51], [4.82, 6.67, 2.7], [2.91, 5.44, 1.22], [8.75, 3.19, 9.5], [10.08, 8.09, 4.21], [2.21, 6.61, 3.39], [10.76, 2.65, 11.2], [3.88, 4.47, 3.56], [0.25, 5.56, 4.65], [9.37, 10.19, 5.97], [10.03, 7.0, 6.57], [7.22, 5.15, 10.29], [8.45, 3.47, 0.59], [0.63, 4.67, 10.39], [0.35, 9.42, 2.56], [5.53, 6.71, 7.74], [5.01, 8.9, 10.54], [11.01, 4.62, 7.44], [5.24, 9.17, 1.54], [9.2, 6.04, 8.84], [6.44, 8.59, 3.72], [7.59, 0.97, 8.05], [9.49, 10.49, 3.3], [6.2, 2.64, 9.65], [1.71, 11.03, 4.78], [6.89, 4.37, 7.78], [9.39, 6.4, 11.45], [3.16, 7.98, 0.77], [0.25, 6.76, 8.68], [2.43, 5.15, 8.47], [1.18, 8.1, 5.25], [7.48, 7.73, 10.04], [6.5, 4.13, 2.15], [9.27, 5.88, 2.63], [7.58, 10.45, 0.98], [9.52, 1.21, 5.02], [4.75, 6.14, 10.99], [0.53, 10.03, 7.07], [2.16, 6.74, 10.39], [4.41, 4.43, 6.91], [6.83, 1.55, 1.33], [9.45, 3.94, 5.07], [1.84, 3.51, 6.58], [7.26, 7.09, 1.21], [2.98, 11.02, 7.14], [4.51, 1.41, 6.02], [3.77, 8.94, 3.73], [0.93, 1.16, 6.75], [2.51, 6.0, 5.98]], "Si": [[5.04, 8.35, 2.99], [9.2, 2.59, 10.94], [3.29, 6.53, 0.07], [1.28, 5.76, 9.42], [3.4, 5.74, 2.76], [7.25, 3.82, 9.25], [9.73, 2.63, 4.18], [4.06, 9.31, 0.34], [1.58, 2.29, 7.7], [8.94, 11.16, 4.79], [8.85, 6.89, 1.49], [10.46, 6.05, 7.79], [7.56, 2.94, 1.85], [3.96, 0.87, 7.38], [10.32, 9.06, 2.97], [1.46, 6.59, 4.85], [6.42, 1.04, 9.07], [5.81, 5.33, 6.96], [2.85, 4.78, 6.95], [1.48, 11.09, 6.36], [7.43, 0.41, 0.31], [8.39, 6.41, 10.16], [0.73, 3.03, 10.55]]}}, "density": {"method": "The volume that VASP's r²SCAN+rVV10 gave after the learned potential's quench.", "known_error": "It was 4% from the measured density (root mean square) in 45 oxide glasses and dense films.", "g_per_cm3": 2.43}, "thermal_conductivity": {"method": "Calculated by the harmonic theory of Allen and Feldman, in r²SCAN+rVV10 without spin, by our plane-wave PAW DFT code. That relaxed the cell's atoms again at its volume, to 0.003 eV/Å, and found its force constants by perturbation theory, at 500 eV and Γ. They were interpolated to 4×4×4 wavevectors, with the long-ranged forces of the Born charges. A mode's diffusivity sums its couplings to the others by the heat flux, and we gave that sum's delta function a Gaussian's standard deviation of 1.3 meV, which is four spacings of the lower half of the modes. The modes have Bose–Einstein statistics, and the structure is frozen at every temperature. Anharmonicity, the long free paths of sound waves, any electrons' heat and a film's interfaces are left out.", "known_error": "It usually reads low, and it failed its check on films. For about 55 bulk oxide glasses at room temperature, it gave a median 0.8 of the measured value, and 0.65 to 1.1 for eight in ten. About a quarter of those were measured as diffusivities, which we multiplied by our own heat capacities. For 19 oxide and nitride films the median was 0.8 too, but that range was 0.5 to 1.6, and it predicted the changes between one laboratory's films no better than assuming none. In–Zn and In–Ga–Zn oxides read 0.45 to 0.75, and no oxide of Hf or Zr could be checked. Other temperatures are nearly unchecked, and the cold values can be much lower still, as Si₃N₄'s was at 100 K.", "at_300_k_w_per_m_k": 0.717, "along_x_y_and_z_at_300_k_w_per_m_k": [0.736, 0.658, 0.757], "by_temperature_w_per_m_k": {"100 K": 0.382, "150 K": 0.517, "200 K": 0.608, "250 K": 0.671, "300 K": 0.717, "400 K": 0.779, "500 K": 0.816, "600 K": 0.841}}, "dielectric_response": {"method": "Perturbation theory in r²SCAN+rVV10 by our DFT code, on a shifted 2×2×2 mesh, with the ions' part from the harmonic modes at Γ. One soft mode can dominate that part in a cell.", "known_error": "These weren't themselves checked against measurements. In 356 oxide cells both constants were a median 2% above those of a method in VASP, whose static constant erred by about 25% against measured oxides. That one was 1.6 to 1.8 times too high for five of nine films with much La or Zr, and only 0.4 to 0.6 of the four highest measured constants, those of Nb₂O₅, SrTa₂O₆, LaLuO₃ and a bismuth borate.", "electronic_dielectric_constant": 2.3, "static_dielectric_constant": 6.01, "mean_born_charges_e": {"K": 1.18, "Mg": 1.95, "O": -1.63, "Si": 2.98}}, "run_times": ["r²SCAN+rVV10 relaxation, perturbation theory with a field and Allen–Feldman sums in our DFT code (102 atoms): 624 s on 16 vCPUs (AMD EPYC)."]}